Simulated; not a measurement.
{"film": "amorphous HfO₂", "guest": "Ti", "charge": "+4", "method": "Plane-wave PAW DFT in our DFT code, at Γ, in fixed periodic cells with one added atom of the guest. Many starts were proposed by a learned potential, and r²SCAN found every structure here, with a cutoff of 330 eV, coarse grids and a held total spin. Energies are single points at those structures, with a free spin and the program's search for lower electronic states, in r²SCAN, r²SCAN+rVV10 and PBEsol at 570 eV, and in HSE06 and DD-PBE0 at 510 eV. (The cutoffs are smooth, and the program's warnings quote their upper ends, 10% higher.) Another method may prefer another site, spin or path than r²SCAN's. DD-PBE0 is PBE0 with 1/ε∞ of exact exchange, here 0.23. A full shell with a wide gap was tested for a magnetic state only in r²SCAN. There is no spin–orbit coupling, and no thermal or zero-point term. A cell's highest filled and lowest empty Kohn–Sham levels are given where they lie at the guest, shifted for its images, which can put them outside the gap.", "cells": "The film is modelled by 6 periodic cells, with no surface, which were chosen from 12 for a low energy and a wide gap. First the learned potential PET-MAD-S 1.6 quenched them from the melt at a median rate of about 70 K/ps, with springs to keep hot anions from pairing. r²SCAN, in an earlier build of our DFT code, then aged each by keeping whichever of over 100 local disturbances lowered it, and r²SCAN+rVV10 relaxed it to zero stress. This record uses 4 of them.", "check_against_measurements": "This film and charge haven't been checked. In the method's main check, which it missed, singly charged ions' barriers in SiO₂ and As₂Se₃ were about a quarter too low. Six looser comparisons were from 56% too low to 31% too high, and four disputed or doubtful measurements were missed by factors of 2 to 9.", "known_errors": "Cells' barriers scatter by a median 21% of their mean. A missed chain leaves a barrier too high, and a missed site too low. Searched twice as hard from another seed, 11 barriers under 2.8 eV moved by a mean of 7% (37% at worst). Higher ones are usually too high: 11 moved by a mean of 12% (39% at worst), mostly downwards. The RPA, at r²SCAN's structures, differed from 113 full shells' barriers by a mean of 4%, and VASP's r²SCAN from 14 barriers by 1%. In cells four times as large, 9 barriers at charge +1 moved by a mean of 1.4%, and 3 other saddles weren't found again. Real films have rarer and deeper traps, and other defects, than a few small cells do.", "film_alone": {"atoms_in_a_cell": {"Hf": 36, "O": 72}, "density_g_per_cm3": 9.71, "r²SCAN_permittivity_at_Γ_as_a_median_of_three_cells": {"static": 19.0, "optical": 4.43}, "gap_at_Γ_eV": {"r²SCAN": 4.46, "r²SCAN+rVV10": 4.43, "PBEsol": 3.91, "HSE06": 5.57, "DD-PBE0": 6.14}}, "definitions": "A cell's barrier is the highest top on the lowest chain of hops found that takes the guest from its lowest site to a site at least 10 Å away, and counts from the lowest site. The search, in r²SCAN, pulled the guest from the low sites in many directions, ran elastic bands between some of them, converged the saddles that mattered, and relaxed to both sides of each. The other methods were run only at the first site and r²SCAN's one or two highest tops, so they can miss their own highest. It's that atom's own barrier, with no field and no other defect. The charge is the whole cell's, and the barrier has no correction for its images. The film's strain energy is that of its atoms as they stand, with the guest taken away, over the untouched film. Its lasting change compares the last site with the first, each emptied and relaxed. Two of the film's atoms count as bonded up to 0.33 Å over their covalent radii's sum, unless both are Si, Ge, B or P and they share two or more N, O or C neighbours. A bond is listed as broken or made only if their distance also changes by over 0.5 Å, and a metal's contacts with metals, Si or Ge aren't listed.", "this_charge's_mean_energy_over_the_stablest_at_mid-gap_eV": {"r²SCAN": 0.0, "HSE06": 0.0}, "methods_spread_percent_of_r²SCAN's": 8, "methods_agree_on_the_cells'_order": true, "by_cell": {"cell 1": {"search": "7 paths that a learned potential proposed, 536 pulls and 37 bands met 326 sites and 72 converged saddles, in 29,098 force calls, of which the last 1,854 gained little or nothing.", "r²SCAN": {"lowest_site": {"film's_bonds_changed": {"broken": {"Hf–O": 23}, "made": {"Hf–O": 20}}, "neighbours_Å": "O 1.84, O 1.87, O 1.90, O 1.91, O 1.96, O 2.82", "guest's_Bader_charge_e": 2.28, "cell's_moment_μB": 0, "lowest_empty_level": {"over_the_film's_valence_edge_eV": 2.73, "share_on_the_guest": 0.7}, "film's_strain_energy_eV": 8.19, "atoms_within_3.6_Å_of_the_guest_xyz": "O 1.06 -1.49 0.16; O -1.66 -0.17 -0.85; O -1.15 0.71 1.34; O 0.56 0.73 -1.68; O 1.26 1.37 0.59; O -1.32 -2.40 0.69; Hf -1.40 1.31 -2.30; Hf 0.23 1.77 2.44; Hf 0.36 -2.40 1.97; O 0.06 -0.61 3.09; Hf 1.51 2.62 -1.26; Hf -3.23 0.69 0.59; O 3.40 -0.25 -0.51; O -2.49 2.26 -0.80; O 1.16 -1.55 -2.89; Hf 2.64 -1.85 -1.45"}, "highest_top": {"distance_from_the_lowest_site_Å": 0.4, "film's_bonds_changed_since_then": {"broken": {"Hf–O": 6}, "made": {"Hf–O": 4}}, "neighbours_Å": "O 1.85, O 1.89, O 1.90, O 1.96, O 2.06, O 2.54, O 2.62", "guest's_Bader_charge_e": 2.3, "cell's_moment_μB": 0, "lowest_empty_level": {"over_the_film's_valence_edge_eV": 2.4, "share_on_the_guest": 0.53}, "film's_strain_energy_eV": 12.06, "atoms_within_3.6_Å_of_the_guest_xyz": "O 0.61 1.74 0.11; O 1.25 -0.38 1.37; O -1.60 0.03 -1.03; O 0.71 -1.66 -0.76; O -1.33 0.48 1.50; O 0.75 0.96 -2.23; O -1.33 -2.21 0.42; Hf 0.42 -2.27 1.60; Hf -0.13 2.10 2.10; O 2.95 -0.12 -0.90; Hf -1.28 1.41 -2.60; Hf -3.23 0.88 0.28; Hf 1.41 2.82 -1.58; O -2.40 2.38 -1.06; Hf 2.45 -1.75 -1.91"}, "hops": [{"top_eV": 3.96, "top_is": "the highest point of a pull or a band, as no saddle converged", "neighbours_at_the_top_Å": "O 1.85, O 1.89, O 1.90, O 1.96, O 2.06, O 2.54, O 2.62", "next_site_eV": 0.68, "neighbours_there_Å": "O 1.77, O 1.88, O 1.90, O 1.99, O 2.01", "guest_moves_Å": 0.3, "film's_largest_move_Å": 3.2, "lesser_sites_passed": 5}, {"top_eV": 3.61, "neighbours_at_the_top_Å": "O 1.80, O 1.80, O 1.82, O 2.10, O 2.31, O 2.83", "next_site_eV": 1.64, "neighbours_there_Å": "O 1.78, O 1.83, O 2.00, O 2.00, O 2.08, O 2.71", "guest_moves_Å": 3.0, "film's_largest_move_Å": 2.6, "lesser_sites_passed": 5}, {"top_eV": 2.73, "neighbours_at_the_top_Å": "O 1.76, O 1.78, O 1.90, O 2.18, O 2.52, O 2.76, O 2.78", "next_site_eV": 1.49, "neighbours_there_Å": "O 1.76, O 1.84, O 1.86, O 1.89, O 2.23", "guest_moves_Å": 2.0, "film's_largest_move_Å": 2.0, "lesser_sites_passed": 2}, {"top_eV": 2.52, "neighbours_at_the_top_Å": "O 1.85, O 1.85, O 1.90, O 1.99, O 2.06, O 2.58", "next_site_eV": 1.03, "neighbours_there_Å": "O 1.81, O 1.86, O 1.89, O 1.90, O 2.15", "guest_moves_Å": 1.7, "film's_largest_move_Å": 1.1, "lesser_sites_passed": 1}, {"top_eV": 2.99, "neighbours_at_the_top_Å": "O 1.89, O 1.92, O 1.97, O 1.99, O 2.01, O 2.03, O 2.63", "next_site_eV": 1.62, "neighbours_there_Å": "O 1.76, O 1.89, O 1.97, O 2.03, O 2.14, O 2.19", "guest_moves_Å": 3.1, "film's_largest_move_Å": 2.1, "lesser_sites_passed": 7}, {"top_eV": 2.97, "neighbours_at_the_top_Å": "O 1.80, O 1.80, O 1.95, O 2.05, O 2.31, O 2.34, O 2.64", "next_site_eV": 1.3, "neighbours_there_Å": "O 1.79, O 1.86, O 1.88, O 2.00, O 2.12, O 2.16", "guest_moves_Å": 1.7, "film's_largest_move_Å": 1.8, "lesser_sites_passed": 1}], "film's_bonds_changed_at_the_end": {"broken": {"Hf–O": 34}, "made": {"Hf–O": 36}}, "lasting_change_in_the_film_eV": 1.33}}, "cell 2": {"search": "6 paths that a learned potential proposed, 263 pulls and 15 bands met 192 sites and 42 converged saddles, in 14,866 force calls, of which the last 5,093 gained little or nothing.", "r²SCAN": {"lowest_site": {"film's_bonds_changed": {"broken": {"Hf–O": 21}, "made": {"Hf–O": 25}}, "neighbours_Å": "O 1.79, O 1.93, O 1.95, O 1.99, O 2.00, O 2.16", "guest's_Bader_charge_e": 2.31, "cell's_moment_μB": 0, "lowest_empty_level": {"over_the_film's_valence_edge_eV": 2.77, "share_on_the_guest": 0.7}, "film's_strain_energy_eV": 6.88, "atoms_within_3.6_Å_of_the_guest_xyz": "O 1.78 0.22 -0.10; O -1.57 1.04 0.42; O 0.29 -0.10 1.93; O 0.27 -1.97 0.10; O -1.03 -0.93 -1.45; O 0.16 1.71 -1.31; O -1.97 -1.99 0.94; Hf -2.99 -0.42 -0.06; Hf 2.06 2.29 -0.55; Hf 2.52 0.02 1.95; Hf -0.09 -2.39 2.17; O 2.21 2.02 1.60; O 2.10 -2.01 1.75; Hf -1.47 -2.92 -1.00; O -2.66 0.69 -2.04; Hf -1.69 2.51 -1.66; Hf -1.00 -0.16 -3.32"}, "highest_top": {"distance_from_the_lowest_site_Å": 5.3, "film's_bonds_changed_since_then": {"broken": {"Hf–O": 17}, "made": {"Hf–O": 14}}, "neighbours_Å": "O 1.77, O 1.88, O 1.91, O 2.05, O 2.36, O 2.65", "guest's_Bader_charge_e": 2.21, "cell's_moment_μB": 0, "lowest_empty_level": {"over_the_film's_valence_edge_eV": 1.81, "share_on_the_guest": 0.72}, "film's_strain_energy_eV": 8.14, "atoms_within_3.6_Å_of_the_guest_xyz": "O -1.74 0.29 -0.14; O 1.21 1.27 -0.66; O -0.40 -1.86 0.18; O -0.41 1.47 1.37; O 1.71 -1.24 -1.05; O -0.16 0.20 -2.64; Hf 2.92 -0.06 0.26; O 2.12 -1.39 1.67; Hf -2.54 -1.64 -0.24; O 2.28 1.51 1.54; Hf -0.03 2.26 -2.21; Hf 0.09 -1.83 -2.64; Hf -2.08 2.58 0.33; O -1.72 -1.39 2.49; Hf -1.45 0.63 2.99; Hf 1.18 -3.05 0.90; O -1.88 -2.02 -2.05; Hf 1.03 3.04 1.26; O -0.27 3.52 -0.26; O -2.06 2.38 -1.64"}, "hops": [{"top_eV": 1.46, "neighbours_at_the_top_Å": "O 1.80, O 1.89, O 1.91, O 1.95, O 1.95", "next_site_eV": 0.34, "neighbours_there_Å": "O 1.82, O 1.87, O 1.88, O 1.98, O 2.20, O 2.43, O 2.82", "guest_moves_Å": 0.4, "film's_largest_move_Å": 2.3, "lesser_sites_passed": 2}, {"top_eV": 1.45, "neighbours_at_the_top_Å": "O 1.83, O 1.84, O 1.86, O 1.97, O 2.35, O 2.73", "next_site_eV": 0.54, "neighbours_there_Å": "O 1.75, O 1.86, O 1.89, O 1.99, O 2.09, O 2.68", "guest_moves_Å": 2.7, "film's_largest_move_Å": 1.0, "lesser_sites_passed": 4}, {"top_eV": 1.96, "top_is": "the highest point of a pull or a band, as no saddle converged", "neighbours_at_the_top_Å": "O 1.75, O 1.88, O 1.88, O 1.94, O 2.06", "next_site_eV": 0.64, "neighbours_there_Å": "O 1.86, O 1.87, O 1.92, O 2.01, O 2.06, O 2.18", "guest_moves_Å": 0.2, "film's_largest_move_Å": 0.6}, {"top_eV": 4.35, "neighbours_at_the_top_Å": "O 1.81, O 1.87, O 1.88, O 1.89, O 2.42, O 2.53", "next_site_eV": 3.21, "neighbours_there_Å": "O 1.75, O 1.88, O 1.96, O 2.02, O 2.05", "guest_moves_Å": 3.3, "film's_largest_move_Å": 1.0, "lesser_sites_passed": 2}, {"top_eV": 4.37, "neighbours_at_the_top_Å": "O 1.77, O 1.88, O 1.91, O 2.05, O 2.36, O 2.65", "next_site_eV": 0.84, "neighbours_there_Å": "O 1.76, O 1.87, O 1.95, O 2.02, O 2.04, O 2.63, O 2.75", "guest_moves_Å": 4.1, "film's_largest_move_Å": 1.3, "lesser_sites_passed": 5}, {"top_eV": 2.39, "neighbours_at_the_top_Å": "O 1.78, O 1.90, O 1.95, O 2.00, O 2.10, O 2.28", "next_site_eV": 2.32, "neighbours_there_Å": "O 1.79, O 1.89, O 1.91, O 1.93, O 2.06, O 2.40", "guest_moves_Å": 1.7, "film's_largest_move_Å": 0.5}], "film's_bonds_changed_at_the_end": {"broken": {"Hf–O": 13}, "made": {"Hf–O": 11}}, "lasting_change_in_the_film_eV": -0.93}}, "cell 3": {"search": "26 paths that a learned potential proposed, 457 pulls and 15 bands met 388 sites and 110 converged saddles, in 29,675 force calls, of which the last 451 gained little or nothing. It had gone on from a lower site that was found after it first ended.", "r²SCAN": {"lowest_site": {"film's_bonds_changed": {"broken": {"Hf–O": 82}, "made": {"Hf–O": 83}}, "neighbours_Å": "O 1.77, O 1.83, O 1.89, O 1.91, O 2.08, O 2.81", "guest's_Bader_charge_e": 2.29, "cell's_moment_μB": 0, "lowest_empty_level": {"over_the_film's_valence_edge_eV": 3.21, "share_on_the_guest": 0.65}, "film's_strain_energy_eV": 6.43, "atoms_within_3.6_Å_of_the_guest_xyz": "O -1.22 1.20 0.47; O -0.76 -1.63 0.37; O 0.05 -0.07 -1.89; O 0.93 -0.14 1.66; O 1.18 1.70 -0.22; O 2.42 -1.19 -0.80; Hf 0.81 -2.09 2.15; Hf 0.50 1.99 -2.36; Hf -0.19 3.02 0.79; Hf 3.10 0.79 -0.45; Hf -1.93 -2.60 -1.17; Hf 1.79 -0.98 -2.79; O -2.29 -0.28 2.60; O 2.34 0.92 -2.44"}, "highest_top": {"distance_from_the_lowest_site_Å": 1.0, "film's_bonds_changed_since_then": {"broken": {"Hf–O": 20}, "made": {"Hf–O": 12}}, "neighbours_Å": "O 1.77, O 1.78, O 1.81, O 2.02, O 2.35", "guest's_Bader_charge_e": 2.26, "cell's_moment_μB": 0, "lowest_empty_level": {"over_the_film's_valence_edge_eV": 2.92, "share_on_the_guest": 0.75}, "film's_strain_energy_eV": 10.68, "atoms_within_3.6_Å_of_the_guest_xyz": "O -1.51 0.88 -0.32; O 0.86 -1.20 1.01; O 0.99 0.96 -1.17; O 0.50 1.44 1.32; O -0.45 -1.40 -1.84; Hf -0.48 2.80 -0.12; Hf 2.14 0.30 2.34; Hf 2.89 -0.08 -1.38; O -2.52 -0.61 1.90; O 0.31 -0.16 3.35; O 3.31 -0.44 0.68; Hf 0.24 -2.14 2.69; Hf 0.22 1.27 -3.21; Hf -3.30 0.87 0.72; O -0.74 2.80 -2.10"}, "hops": [{"top_eV": 4.64, "top_is": "the highest point of a pull or a band, as no saddle converged", "neighbours_at_the_top_Å": "O 1.81, O 1.88, O 1.88, O 1.96, O 1.98", "next_site_eV": 2.6, "neighbours_there_Å": "O 1.75, O 1.85, O 1.93, O 1.95, O 1.98", "guest_moves_Å": 0.5, "film's_largest_move_Å": 1.5, "lesser_sites_passed": 1}, {"top_is": "the highest point of a pull or a band, as no saddle converged", "neighbours_at_the_top_Å": "O 1.77, O 1.78, O 1.81, O 2.02, O 2.35", "next_site_eV": 2.5, "neighbours_there_Å": "O 1.77, O 1.78, O 1.80, O 1.87", "guest_moves_Å": 0.3, "film's_largest_move_Å": 2.1}, {"top_eV": 4.48, "top_is": "the highest point of a pull or a band, as no saddle converged", "neighbours_at_the_top_Å": "O 1.81, O 1.82, O 1.88, O 1.99, O 2.04", "next_site_eV": 1.68, "neighbours_there_Å": "O 1.90, O 1.92, O 1.96, O 1.97, O 2.02, O 2.15, O 2.64", "guest_moves_Å": 3.0, "film's_largest_move_Å": 2.2, "lesser_sites_passed": 4}, {"top_eV": 4.42, "neighbours_at_the_top_Å": "O 1.81, O 1.83, O 1.86, O 1.99, O 2.75", "next_site_eV": 2.31, "neighbours_there_Å": "O 1.78, O 1.90, O 1.92, O 1.94, O 2.06", "guest_moves_Å": 2.2, "film's_largest_move_Å": 1.4, "lesser_sites_passed": 1}, {"top_eV": 4.93, "top_is": "the highest point of a pull or a band, as no saddle converged", "neighbours_at_the_top_Å": "O 1.84, O 1.89, O 1.91, O 1.91, O 2.22, O 2.60", "next_site_eV": 2.78, "neighbours_there_Å": "O 1.90, O 1.92, O 1.92, O 1.96, O 2.04, O 2.19", "guest_moves_Å": 4.1, "film's_largest_move_Å": 1.1, "lesser_sites_passed": 3}, {"top_eV": 5.35, "neighbours_at_the_top_Å": "O 1.76, O 1.78, O 1.83, O 1.83, O 2.59", "next_site_eV": 4.58, "neighbours_there_Å": "O 1.77, O 1.87, O 1.91, O 1.96, O 1.99", "guest_moves_Å": 4.7, "film's_largest_move_Å": 2.7, "lesser_sites_passed": 6}], "film's_bonds_changed_at_the_end": {"broken": {"Hf–O": 35}, "made": {"Hf–O": 29}}, "lasting_change_in_the_film_eV": 1.87}}, "cell 4": {"search": "14 paths that a learned potential proposed, 895 pulls and 28 bands met 622 sites and 110 converged saddles, in 49,212 force calls, of which the last 3,066 gained little or nothing. It had gone on from a lower site that was found after it first ended.", "r²SCAN": {"lowest_site": {"film's_bonds_changed": {"broken": {"Hf–O": 47}, "made": {"Hf–O": 51}}, "neighbours_Å": "O 1.78, O 1.88, O 1.92, O 1.97, O 2.05, O 2.25", "guest's_Bader_charge_e": 2.28, "cell's_moment_μB": 0, "lowest_empty_level": {"over_the_film's_valence_edge_eV": 3.06, "share_on_the_guest": 0.65}, "film's_strain_energy_eV": 7.11, "atoms_within_3.6_Å_of_the_guest_xyz": "O -1.67 -0.56 0.28; O 0.09 0.02 -1.87; O 0.36 1.88 0.11; O 0.80 -0.32 1.77; O 0.80 -1.84 -0.41; O 2.18 0.44 -0.36; Hf 1.53 1.54 -1.99; Hf 2.07 1.46 1.56; Hf -0.40 -2.01 -2.19; Hf 2.71 -1.43 0.28; O -2.30 1.98 -0.69; O -2.32 -1.05 -2.27; O -1.25 -3.20 -0.54; Hf -3.39 0.18 -0.87; Hf -2.32 -2.43 1.14; Hf -1.12 3.34 0.53; Hf -0.20 -1.33 3.30; O -0.43 -2.99 1.91"}, "highest_top": {"distance_from_the_lowest_site_Å": 7.4, "film's_bonds_changed_since_then": {"broken": {"Hf–O": 11}, "made": {"Hf–O": 8}}, "neighbours_Å": "O 1.78, O 1.80, O 1.85, O 1.92, O 2.62", "guest's_Bader_charge_e": 2.26, "cell's_moment_μB": 0, "lowest_empty_level": {"over_the_film's_valence_edge_eV": 2.64, "share_on_the_guest": 0.68}, "film's_strain_energy_eV": 10.15, "atoms_within_3.6_Å_of_the_guest_xyz": "O 1.77 0.07 -0.21; O -0.14 -1.51 -0.98; O -1.40 0.46 1.11; O -0.36 1.51 -1.13; O 1.32 0.30 2.25; Hf 2.10 -1.86 -0.94; O -0.28 2.80 1.28; O -1.39 -2.27 1.78; Hf 0.96 3.06 -0.24; Hf -2.36 1.74 -1.41; Hf -2.88 -0.91 1.30; Hf 3.18 0.28 1.39; O 2.28 2.36 1.19"}, "hops": [{"top_eV": 2.45, "neighbours_at_the_top_Å": "O 1.77, O 1.83, O 1.88, O 1.90, O 2.82", "next_site_eV": 1.54, "neighbours_there_Å": "O 1.80, O 1.85, O 1.96, O 1.97, O 1.99", "guest_moves_Å": 3.3, "film's_largest_move_Å": 1.0, "lesser_sites_passed": 2}, {"top_eV": 2.79, "neighbours_at_the_top_Å": "O 1.76, O 1.85, O 1.87, O 1.92", "next_site_eV": 1.93, "neighbours_there_Å": "O 1.84, O 1.85, O 1.91, O 2.13, O 2.21, O 2.29", "guest_moves_Å": 2.3, "film's_largest_move_Å": 1.6, "lesser_sites_passed": 2}, {"top_eV": 3.35, "neighbours_at_the_top_Å": "O 1.75, O 1.84, O 1.97, O 2.12, O 2.43", "next_site_eV": 2.59, "neighbours_there_Å": "O 1.83, O 1.87, O 1.87, O 1.98, O 2.06", "guest_moves_Å": 1.5, "film's_largest_move_Å": 1.8, "lesser_sites_passed": 1}, {"top_eV": 4.25, "neighbours_at_the_top_Å": "O 1.78, O 1.80, O 1.85, O 1.92, O 2.62", "next_site_eV": 1.75, "neighbours_there_Å": "O 1.77, O 1.86, O 1.86, O 1.92, O 2.68", "guest_moves_Å": 1.2, "film's_largest_move_Å": 1.9, "lesser_sites_passed": 5}, {"top_eV": 2.5, "neighbours_at_the_top_Å": "O 1.76, O 1.83, O 1.86, O 2.06, O 2.50", "next_site_eV": 1.43, "neighbours_there_Å": "O 1.82, O 1.88, O 1.90, O 2.02, O 2.12, O 2.65", "guest_moves_Å": 1.5, "film's_largest_move_Å": 1.2, "lesser_sites_passed": 2}, {"top_eV": 4.16, "neighbours_at_the_top_Å": "O 1.72, O 1.83, O 1.92, O 1.95, O 2.62", "next_site_eV": 2.68, "neighbours_there_Å": "O 1.74, O 1.90, O 1.94, O 1.98, O 2.03, O 2.30", "guest_moves_Å": 3.2, "film's_largest_move_Å": 3.5, "lesser_sites_passed": 1}], "film's_bonds_changed_at_the_end": {"broken": {"Hf–O": 16}, "made": {"Hf–O": 13}}, "lasting_change_in_the_film_eV": 2.23}}}, "doubts": ["Some of these results are doubtful; see the notes after them."], "notes_on_the_results": {"doubts": ["The highest top in cell 1 is the highest point of a pull or a band, as no saddle converged, so it's rough, and more often too high than too low.", "In cell 1 the guest leaves the film damaged, so a lower way probably exists, which may be a collective one.", "The search in cell 1 was still finding lower chains or sites near its end.", "The highest top in cell 3 is the highest point of a pull or a band, as no saddle converged, so it's rough, and more often too high than too low.", "In cell 3 the guest leaves the film damaged, so a lower way probably exists, which may be a collective one.", "In the single step over the highest top in cell 3, one of the film's atoms moves 2.1 Å, and the guest only 0.3 Å. That may be what frees the guest, or a lower chain may avoid it.", "The search in cell 3 was still finding lower chains or sites near its end.", "In cell 4 the guest leaves the film damaged, so a lower way probably exists, which may be a collective one.", "In the single step over the highest top in cell 4, one of the film's atoms moves 1.8 Å, and the guest only 0.4 Å. That may be what frees the guest, or a lower chain may avoid it."]}, "run_times": ["further relaxations at one charge, in r²SCAN at the searches' cutoff, in our DFT code, 4 runs (109 atoms): 76 to 97 s each on one H100.", "a stretch of the search for hops, in r²SCAN at the searches' cutoff, in our DFT code, 17 runs (109 atoms): 366 to 2,099 s each on one H100.", "searches for saddles and their ends with a learned potential, and not DFT, 12 runs (109 atoms): 428 to 1,109 s each on one shared H100.", "saddles from proposed paths, in r²SCAN at the searches' cutoff, in our DFT code, 6 runs (109 atoms): 156 to 304 s each on one H100.", "bands that could complete a lower chain, in r²SCAN at the searches' cutoff, in our DFT code, 6 runs (109 atoms): 38 to 96 s each on one H100.", "single points in r²SCAN, with the search for lower states, in our DFT code, 18 runs (108 to 109 atoms): 121 to 1,145 s each on 8 vCPUs (AMD EPYC 9755).", "single points in r²SCAN, then r²SCAN+rVV10, then PBEsol, with the search for lower states, in our DFT code, 11 runs (109 atoms): 160 to 349 s each on 8 vCPUs (AMD EPYC 9755, Intel Xeon 6975P-C).", "single points in HSE06, then DD-PBE0, with the search for lower states, in our DFT code, 11 runs (109 atoms): 17 to 23 s each on one H100.", "relaxations of the film with the guest taken out, in r²SCAN at the searches' cutoff, in our DFT code, 6 runs (108 atoms): 482 to 1,028 s each on 4 vCPUs (AMD EPYC 9755).", "single point with r²SCAN, then the RPA, in our DFT code, 2 runs (109 atoms): 38 to 40 s each on one H100."]}